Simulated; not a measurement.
{"formula": "C7H6HgI2N2", "space_group": "P2_1/c", "property": "orbital make-up of the electronic states", "method": {"name": "r²SCAN+rVV10, with Löwdin's projections of the states", "program": "our DFT code", "known_error": "In our tests on 61 crystals, our DFT code and VASP agreed within 0.05 eV on a centre and 1 point on a share nine times in ten, but another choice of orbitals often changes a share by 10 to 60% of itself, and typically moves a centre by 0.1 eV, or by 0.3 for an early metal's d and 0.7 for a metal's p."}, "notes": ["Our DFT code projects the states on free atoms' orbitals, made orthogonal by Löwdin's method, and our own script averages over energy, so counts and shares are approximate.", "A shell's centre is the mean energy of the middle 80% of its filled states, over all its element's atoms, and its marks are the means around their 10% and 90% points. Its count includes its share of the bonds, so a formally empty shell has one too.", "Energies are from the valence-band top, and states are counted down to −12 eV, or −17 for Hg 5d. A shell may have gaps between its marks, so its centre is a mean and needn't be a level. Weight in a distant band can pull a mark far out, and the centre too.", "The shares of the highest filled and the lowest empty state are means over any states that are degenerate with them. Those within 0.3 eV can differ, since a flatter band nearby can outweigh that state.", "These states are calculated without spin–orbit coupling, which would split Hg 5d and I 5p.", "The remaining notes are on the crystal's structure and ground state.", "The gap in r²SCAN+rVV10 is typically 20 to 30% too narrow, by our tests."], "caution": "Some of these results are doubtful; see the notes after them.", "values": {"filled_shells": {"Hg 5d": {"electrons_per_atom": 9.9, "centre_eV": -6.12, "lower_mark_eV": -6.6, "upper_mark_eV": -4.8}, "C 2p": {"electrons_per_atom": 2.8, "centre_eV": -4.81, "lower_mark_eV": -9.7, "upper_mark_eV": -0.6}, "N 2p": {"electrons_per_atom": 3.7, "centre_eV": -5.62, "lower_mark_eV": -10.7, "upper_mark_eV": -1.4}, "H 1s": {"electrons_per_atom": 0.7, "centre_eV": -6.3, "lower_mark_eV": -10.7, "upper_mark_eV": -3.4}, "I 5p": {"electrons_per_atom": 5.5, "centre_eV": -1.31, "lower_mark_eV": -3.4, "upper_mark_eV": -0.5}}, "shares_within_0.3_eV_of_the_valence_band_top_percent": {"C 2p": 57, "I 5p": 34, "N 2p": 7, "Hg 5d": 1, "the rest": 1}, "shares_within_0.3_eV_of_the_conduction_band_bottom_percent": {"I 5p": 34, "N 2p": 4, "C 2p": 2, "H 1s": 1, "Hg 5d": 1, "the rest": 59}, "shares_of_the_highest_filled_state_percent": {"C 2p": 89, "I 5p": 5, "N 2p": 5}, "shares_of_the_lowest_empty_state_percent": {"I 5p": 30, "N 2p": 4, "H 1s": 2, "C 2p": 2, "Hg 5d": 1, "the rest": 61}}, "structure": {"cell": {"a": 4.401, "b": 13.037, "c": 18.463, "beta": 96.18}, "sites": [["Hg", "4e", 0.0857, 0.1886, 0.3724], ["C", "4e", 0.0503, 0.6554, 0.9565], ["C", "4e", 0.2292, 0.2339, 0.1119], ["C", "4e", 0.2858, 0.2242, 0.0387], ["C", "4e", 0.3735, 0.1725, 0.1667], ["C", "4e", 0.3657, 0.5894, 0.4275], ["C", "4e", 0.423, 0.6002, 0.3544], ["C", "4e", 0.4903, 0.1508, 0.018], ["N", "4e", 0.0144, 0.1892, 0.6124], ["N", "4e", 0.1086, 0.2045, 0.4977], ["H", "4e", 0.0814, 0.6641, 0.8432], ["H", "4e", 0.2144, 0.5954, 0.9714], ["H", "4e", 0.2033, 0.5318, 0.441], ["H", "4e", 0.3046, 0.5504, 0.3137], ["H", "4e", 0.329, 0.1807, 0.2229], ["H", "4e", 0.4651, 0.6423, 0.5384], ["I", "4e", 0.147, 0.6426, 0.6942], ["I", "4e", 0.4702, 0.5418, 0.139]], "relaxed_in": "r²SCAN+rVV10", "starting_structure": "a measured one from the Crystallography Open Database"}, "ground_state": {"method": "r²SCAN+rVV10", "program": "our DFT code", "energy_above_hull_meV_per_atom": 185, "magnetic_order": "none"}, "notes_on_the_results": {"notes": ["What a shell has below the lowest energy that is counted, as in the 2s bands of N, O and F, is left out, so its count can be short. That limit may run through a band here, so the marks and centres of N 2p and H 1s may depend on it.", "The rest of the states lies in shells that aren't named, such as most elements' outer s, or in no orbital, as between the atoms. At the conduction-band bottom it is so large that the named shells are a poor description. Most metals' empty p shells aren't projected on, so their neighbours' counts and shares take in part of that weight."]}, "run_times": {"this_property": ["Our DFT code, r²SCAN+rVV10 single point with density of states (72 atoms, 54 k-points, 195-point k-mesh for the density of states): 3.9 min on 16 vCPUs (AMD EPYC)."]}}